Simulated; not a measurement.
{"series": "The ions of MoCp₃₋ₙBrₙ, in the gas", "what_changes": "the number of Cp ligands that Br replaces, n", "about": "These values are gathered from the members' own records, and the series may have further members that aren't given here. A pair of members is compared in the methods that have both. The methods disagree on it if two put it in opposite orders, each by more than any stated margin, and it's otherwise too close to tell if one is within that margin. Signs are counted likewise. A percentage is null where the mean size is within the margin. Agreement between methods doesn't show that they're right.", "quantities": [{"quantity": "the vertical ionisation energy, in eV", "methods_and_checks": ["Single points in PySCF, in a triple-zeta basis with diffuse functions (quadruple zeta for CCSD(T)), on ωB97X-D3(BJ) structures, with a shared spin–orbit shift and, unless the value is vertical, zero-point energy. A member may never have been made. The check that follows covers only the members that are marked as within it. On 24 measured vertical ionisation energies of transition metals' compounds (d⁰ and d¹⁰ halides and oxides, metallocenes and two carbonyls), ωB97M-V is off by a mean of 0.22 eV (2.3%), which passes the limit of 5% that was set beforehand, as do its trends."], "members": [{"member": "MoCp2Br", "note": "In ωB97M-V, MoCp2Br⁺ at the neutral's structure is a mixture of spins (⟨S²⟩ is 0.32, against 0.00 for a pure singlet), and no energy is corrected for that.", "ωB97M-V": 6.41, "PBE0-D3(BJ)": 6.3, "r²SCAN-D4": 6.23, "B2GP-PLYP-D3(BJ)": 6.32}, {"member": "MoCpBr2", "ωB97M-V": 7.6, "PBE0-D3(BJ)": 7.42, "r²SCAN-D4": 7.25, "B2GP-PLYP-D3(BJ)": 7.28, "CCSD(T)": 7.44}, {"member": "MoBr3", "ωB97M-V": 9.0, "PBE0-D3(BJ)": 8.78, "r²SCAN-D4": 8.51, "B2GP-PLYP-D3(BJ)": 8.56, "CCSD(T)": 8.72}], "agreement": {"margin": 0.05, "all methods": {"on_each_member's_sign": {"agree": 3, "disagree": 0}, "on_each_pair's_order": {"agree": 3, "disagree": 0}}, "PBE0-D3(BJ) against ωB97M-V": {"on_each_member's_sign": {"agree": 3, "disagree": 0}, "on_each_pair's_order": {"agree": 3, "disagree": 0}, "mean_difference": -0.17, "mean_absolute_difference_as_percent_of_the_mean_size": 2.2, "mean_absolute_difference_in_changes_between_members_as_percent_of_their_mean_size": 4.2}, "r²SCAN-D4 against ωB97M-V": {"on_each_member's_sign": {"agree": 3, "disagree": 0}, "on_each_pair's_order": {"agree": 3, "disagree": 0}, "mean_difference": -0.34, "mean_absolute_difference_as_percent_of_the_mean_size": 4.4, "mean_absolute_difference_in_changes_between_members_as_percent_of_their_mean_size": 12.0}, "B2GP-PLYP-D3(BJ) against ωB97M-V": {"on_each_member's_sign": {"agree": 3, "disagree": 0}, "on_each_pair's_order": {"agree": 3, "disagree": 0}, "mean_difference": -0.283, "mean_absolute_difference_as_percent_of_the_mean_size": 3.7, "mean_absolute_difference_in_changes_between_members_as_percent_of_their_mean_size": 13.5}, "CCSD(T) against ωB97M-V": {"on_each_member's_sign": {"agree": 2, "disagree": 0}, "on_each_pair's_order": {"agree": 1, "disagree": 0}, "mean_difference": -0.22, "mean_absolute_difference_as_percent_of_the_mean_size": 2.7, "mean_absolute_difference_in_changes_between_members_as_percent_of_their_mean_size": 8.6}}}, {"quantity": "the adiabatic ionisation energy, in eV", "methods_and_checks": ["Single points in PySCF, in a triple-zeta basis with diffuse functions (quadruple zeta for CCSD(T)), on ωB97X-D3(BJ) structures, with a shared spin–orbit shift and, unless the value is vertical, zero-point energy. A member may never have been made. Each ion has the lowest form that any start reached. Other isomers weren't searched for, and may lie lower. The check that follows covers only the members that are marked as within it. On 23 measured adiabatic ionisation energies of transition metals' compounds (small oxides, carbonyls, Cp compounds and three monofluorides), ωB97M-V is off by a mean of 0.22 eV (2.9%), which passes the limit of 5% that was set beforehand, as do its trends."], "members": [{"member": "MoCp2Br", "note": "The methods disagree on the spin of MoCp2Br⁺: the triplet is lower in PBE0-D3(BJ) and r²SCAN-D4, by up to 0.04 eV. The relaxed MoCp2Br⁺ is taken as the singlet in every method.", "ωB97M-V": 6.32, "PBE0-D3(BJ)": 6.27, "r²SCAN-D4": 6.24, "B2GP-PLYP-D3(BJ)": 6.08}, {"member": "MoCpBr2", "ωB97M-V": 7.34, "PBE0-D3(BJ)": 7.17, "r²SCAN-D4": 7.05, "B2GP-PLYP-D3(BJ)": 7.03, "CCSD(T)": 7.21}, {"member": "MoBr3", "ωB97M-V": 8.84, "PBE0-D3(BJ)": 8.64, "r²SCAN-D4": 8.44, "B2GP-PLYP-D3(BJ)": 8.45, "CCSD(T)": 8.64}], "agreement": {"margin": 0.05, "all methods": {"on_each_member's_sign": {"agree": 3, "disagree": 0}, "on_each_pair's_order": {"agree": 3, "disagree": 0}}, "PBE0-D3(BJ) against ωB97M-V": {"on_each_member's_sign": {"agree": 3, "disagree": 0}, "on_each_pair's_order": {"agree": 3, "disagree": 0}, "mean_difference": -0.14, "mean_absolute_difference_as_percent_of_the_mean_size": 1.9, "mean_absolute_difference_in_changes_between_members_as_percent_of_their_mean_size": 6.0}, "r²SCAN-D4 against ωB97M-V": {"on_each_member's_sign": {"agree": 3, "disagree": 0}, "on_each_pair's_order": {"agree": 3, "disagree": 0}, "mean_difference": -0.257, "mean_absolute_difference_as_percent_of_the_mean_size": 3.4, "mean_absolute_difference_in_changes_between_members_as_percent_of_their_mean_size": 12.7}, "B2GP-PLYP-D3(BJ) against ωB97M-V": {"on_each_member's_sign": {"agree": 3, "disagree": 0}, "on_each_pair's_order": {"agree": 3, "disagree": 0}, "mean_difference": -0.313, "mean_absolute_difference_as_percent_of_the_mean_size": 4.2, "mean_absolute_difference_in_changes_between_members_as_percent_of_their_mean_size": 6.0}, "CCSD(T) against ωB97M-V": {"on_each_member's_sign": {"agree": 2, "disagree": 0}, "on_each_pair's_order": {"agree": 1, "disagree": 0}, "mean_difference": -0.165, "mean_absolute_difference_as_percent_of_the_mean_size": 2.0, "mean_absolute_difference_in_changes_between_members_as_percent_of_their_mean_size": 4.7}}}, {"quantity": "the adiabatic electron affinity, in eV", "methods_and_checks": ["Single points in PySCF, in a triple-zeta basis with diffuse functions (quadruple zeta for CCSD(T)), on ωB97X-D3(BJ) structures, with a shared spin–orbit shift and, unless the value is vertical, zero-point energy. A member may never have been made. Each ion has the lowest form that any start reached. Other isomers weren't searched for, and may lie lower. The check that follows covers only the members that are marked as within it. On 36 measured adiabatic electron affinities of transition metals' compounds (mostly oxides and carbonyls, with only two halides), ωB97M-V is off by a mean of 0.20 eV (9.8%), which passes the limit of 12% that was set beforehand, as do its trends."], "members": [{"member": "MoCp2Br", "ωB97M-V": 1.12, "PBE0-D3(BJ)": 1.11, "r²SCAN-D4": 1.12, "B2GP-PLYP-D3(BJ)": 1.27}, {"member": "MoCpBr2", "ωB97M-V": 1.91, "PBE0-D3(BJ)": 1.74, "r²SCAN-D4": 1.72, "B2GP-PLYP-D3(BJ)": 1.87, "CCSD(T)": 1.94}, {"member": "MoBr3", "ωB97M-V": 2.79, "PBE0-D3(BJ)": 2.63, "r²SCAN-D4": 2.53, "B2GP-PLYP-D3(BJ)": 2.58, "CCSD(T)": 2.74}], "agreement": {"margin": 0.05, "all methods": {"on_each_member's_sign": {"agree": 3, "disagree": 0}, "on_each_pair's_order": {"agree": 3, "disagree": 0}}, "PBE0-D3(BJ) against ωB97M-V": {"on_each_member's_sign": {"agree": 3, "disagree": 0}, "on_each_pair's_order": {"agree": 3, "disagree": 0}, "mean_difference": -0.113, "mean_absolute_difference_as_percent_of_the_mean_size": 5.8, "mean_absolute_difference_in_changes_between_members_as_percent_of_their_mean_size": 9.6}, "r²SCAN-D4 against ωB97M-V": {"on_each_member's_sign": {"agree": 3, "disagree": 0}, "on_each_pair's_order": {"agree": 3, "disagree": 0}, "mean_difference": -0.15, "mean_absolute_difference_as_percent_of_the_mean_size": 7.7, "mean_absolute_difference_in_changes_between_members_as_percent_of_their_mean_size": 15.6}, "B2GP-PLYP-D3(BJ) against ωB97M-V": {"on_each_member's_sign": {"agree": 3, "disagree": 0}, "on_each_pair's_order": {"agree": 3, "disagree": 0}, "mean_difference": -0.0333, "mean_absolute_difference_as_percent_of_the_mean_size": 6.9, "mean_absolute_difference_in_changes_between_members_as_percent_of_their_mean_size": 21.6}, "CCSD(T) against ωB97M-V": {"on_each_member's_sign": {"agree": 2, "disagree": 0}, "on_each_pair's_order": {"agree": 1, "disagree": 0}, "mean_difference": -0.01, "mean_absolute_difference_as_percent_of_the_mean_size": 1.7, "mean_absolute_difference_in_changes_between_members_as_percent_of_their_mean_size": 9.1}}}, {"quantity": "the peak of the total cross section for ionisation by electrons, in Å²", "methods_and_checks": ["The binary-encounter-Bethe (BEB) model, on PySCF's Hartree–Fock orbitals with its threshold moved to DFT's ionisation energy, or on G₀W₀'s levels from ωB97X-D3(BJ). Both have core potentials beyond Ne. On 1 measured peak cross section of a transition metal's compound, BEB on Hartree–Fock's levels is off by 0.30 Å² (2.0%), but that is too few to judge."], "members": [{"member": "MoCp2Br", "BEB on Hartree–Fock's levels": 30.7, "BEB on G₀W₀'s levels": 36.0}, {"member": "MoCpBr2", "BEB on Hartree–Fock's levels": 22.6, "BEB on G₀W₀'s levels": 26.3}, {"member": "MoBr3", "BEB on Hartree–Fock's levels": 15.8, "BEB on G₀W₀'s levels": 18.0}], "agreement": {"BEB on G₀W₀'s levels against BEB on Hartree–Fock's levels": {"on_each_member's_sign": {"agree": 3, "disagree": 0}, "on_each_pair's_order": {"agree": 3, "disagree": 0}, "mean_difference": 3.73, "mean_absolute_difference_as_percent_of_the_mean_size": 16.2, "mean_absolute_difference_in_changes_between_members_as_percent_of_their_mean_size": 20.8}}}, {"quantity": "the mean static electronic polarisability, in Å³", "methods_and_checks": ["ωB97M-V without its VV10 term, in PySCF, with all electrons in x2c-TZVPPall and diffuse functions. The polarisability is the electronic part alone, from the dipole in small static fields. The check that follows covers only the members that are marked as within it. On 16 measured polarisabilities (of hydrides, halides, three metallocenes and OsO4), ωB97M-V is off by a mean of 0.31 Å³ (3.6%), which passes the limit of 6% that was set beforehand, as do its trends."], "members": [{"member": "MoCp2Br", "ωB97M-V": 23.6}, {"member": "MoCpBr2", "ωB97M-V": 20.3}, {"member": "MoBr3", "ωB97M-V": 16.1}]}]}